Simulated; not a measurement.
{"formula": "Ti3NbZn2", "space_group": "P4/mmm", "property": "relaxed structure and formation energy", "method": {"name": "r²SCAN", "program": "dft", "known_error": "On alloys and other crystals with few anions or none in our tests, it missed measured formation enthalpies by 0.05 eV per atom and volumes by 1.5% on average. Its competing phases and elements may have used any of our builds. Put on one zero, their energies agreed within 0.13 meV per atom in nine of ten, but about one magnetic run in fifty ended in another state."}, "notes": ["A learned potential took the relaxation's first steps, and DFT finished it. No distortion of lower symmetry was looked for, except any that an order of spins or orbitals brings, so the crystal may be unstable against one.", "The hull is built from a list of measured and predicted phases of these elements, in the same method. Most of those were relaxed by a learned potential and then loosely by DFT, which in a few left the potential's cell as it was.", "In our tests the cohesive energies of 22 transition metals missed by 0.4 eV per atom on average, and a compound carries its elements' errors in proportion.", "The states at the Fermi level are averaged over about 0.1 eV.", "A label such as Ti1 counts that element's sites, in the structure's order.", "The formation energy is relative to ω-Ti (lower in r²SCAN than its usual form), bcc Nb and hcp Zn.", "Our list of phases has no other structure of this formula, so none was compared.", "r²SCAN can give a metal moments that are too large, or that the real one lacks, and can choose the wrong order."], "structure": {"cell": {"a": 3.259, "c": 9.205}, "sites": [["Ti", "1a", 0, 0, 0], ["Ti", "2g", 0, 0, 0.3268], ["Nb", "1d", 0.5, 0.5, 0.5], ["Zn", "2h", 0.5, 0.5, 0.1641]], "relaxed_in": "r²SCAN", "before_relaxation": {"source": "a calculated one from the Alexandria database", "space_group": "P4/mmm", "cell": {"a": 3.244, "c": 9.322}, "sites": [["Ti", "1a", 0, 0, 0], ["Ti", "2g", 0, 0, 0.3314], ["Nb", "1d", 0.5, 0.5, 0.5], ["Zn", "2h", 0.5, 0.5, 0.1646]]}}, "values": {"formation_energy_eV_per_atom": -0.146, "energy_above_hull_meV_per_atom": 32, "cohesive_energy_eV_per_atom": 4.05, "band_gap_eV": 0.0, "states_at_fermi_level_per_eV_per_atom": 0.63, "unenhanced_sommerfeld_coefficient_mJ_per_K2_per_mol_of_atoms": 1.5, "density_g_per_cm3": 6.24, "volume_Å3_per_atom": 16.29, "magnetic_order": "antiferromagnetic", "kind_of_order_is_decided_in_this_method": true, "net_moment_μB_per_formula_unit": 0.0, "dimensions_of_bonding": 3, "is_polar": false, "nearest_neighbours_Å": {"Ti–Zn": 2.75, "Ti–Nb": 2.8}, "neighbours": {"Ti1": "8 Zn at 2.76 Å and 6 Ti (2 at 3.01 and 4 at 3.26 Å)", "Ti2": "4 Zn at 2.75 Å, 4 Nb at 2.80 Å and 6 Ti (1 at 3.01, 1 at 3.19 and 4 at 3.26 Å)", "Nb": "8 Ti at 2.80 Å, 2 Zn at 3.09 Å and 4 Nb at 3.26 Å", "Zn": "8 Ti (4 at 2.75 and 4 at 2.76 Å), 1 Zn at 3.02 Å and 1 Nb at 3.09 Å"}, "lowest_mixture_of_other_formulas": [{"formula": "Ti2Zn", "space_group": "I4/mmm", "share_of_atoms": 0.5, "formation_energy_eV_per_atom": -0.18, "structure_is_from": "the Materials Project"}, {"formula": "TiZn", "space_group": "P4/mmm", "share_of_atoms": 0.333, "formation_energy_eV_per_atom": -0.263, "structure_is_by_analogy": true}, {"formula": "Nb", "share_of_atoms": 0.167}], "energy_above_that_mixture_meV_per_atom": 32}, "run_times": {"relaxation_and_ground_state": ["The learned potential PET-MAD, first guess at the structure, which DFT may not use (6 atoms): 10 s on 4 vCPUs (AMD EPYC).", "r²SCAN single point, 23 runs: from 6 s (6 atoms, 100 k-points, spin-polarised) to 25 s (6 atoms, 968 k-points, spin-polarised) on 4 vCPUs, summing to 5.2 min.", "r²SCAN single point, 4 runs (spin-polarised): from 13 s (12 atoms, 486 k-points) to 21 s (24 atoms, 96 k-points, light settings) on 16 vCPUs (AMD EPYC), summing to 63 s.", "r²SCAN relaxation, 4 runs (spin-polarised): from 10 s (6 atoms, 384 k-points, 5 steps) to 19 s (12 atoms, 192 k-points, 5 steps) on 16 vCPUs (AMD EPYC), summing to 65 s.", "r²SCAN single point with band energies (12 atoms, 512 k-points, bands at 127 k-points, spin-polarised): 14 s on 16 vCPUs (AMD EPYC).", "Together these used 59 vCPU-minutes."]}}